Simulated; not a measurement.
{"formula": "Zr4Co2In3Ga2", "space_group": "P2/m", "property": "electric field gradients and quadrupole couplings", "method": {"name": "r²SCAN", "program": "dft", "known_error": "In our tests on 74 crystals, none a known magnet or with a U, 83 quadrupole couplings lay typically 10% from the measured ones, but small ones can be far off, and in four salts with nearly degenerate d orbitals Fe's Mössbauer splittings were mostly 1.6 to 3 times too large."}, "notes": ["The gradients are for atoms at rest. Vzz is the tensor's principal value of largest size. A coupling is the size of eQVzz/h, for the isotope's tabulated quadrupole moment Q (Stone, IAEA, INDC(NDS)-0833, 2021). A site's number counts its element's sites in the structure's order.", "Spin–orbit coupling is left out, which can move the gradients at and beside In. In our tests it moved some heavy elements' by next to nothing, and Bi's in Bi₂Se₃ by over half.", "The gradients are those of the magnetic state, whose order, uneven filling of the orbitals or slight distortion can give a site a gradient or an asymmetry that the structure's symmetry forbids. Where it makes a site's atoms differ, the largest is given. An NQR line leaves out the hyperfine field of that order, which would split it.", "The remaining notes are on the crystal's structure and ground state.", "r²SCAN puts the magnetic metals Cr, Fe and Co too low in energy beside many of their compounds, so one that has been made can seem unstable, most of all where that element is among its competing phases.", "r²SCAN can give a metal moments that are too large, or that the real one lacks, and can choose the wrong order."], "caution": "Some of these results are doubtful; see the notes after them.", "structure": {"cell": {"a": 7.351, "b": 3.248, "c": 8.814, "beta": 92.67}, "sites": [["Zr", "2m", 0.2942, 0, 0.5702], ["Zr", "2m", 0.3344, 0, 0.1364], ["Co", "2n", 0.4311, 0.5, 0.3609], ["In", "1b", 0, 0.5, 0], ["In", "2n", 0.0516, 0.5, 0.3297], ["Ga", "2n", 0.3405, 0.5, 0.8528]], "relaxed_in": "r²SCAN", "starting_structure": "a calculated one, made by putting other elements into a structure from the Materials Project or the Crystallography Open Database and relaxing it with the learned potential PET-OMat"}, "values": {"sites": {"Zr1": {"Vzz_1e21_V_per_m2": -5.35, "asymmetry": 0.84, "isotope": "91Zr", "quadrupole_coupling_size_MHz": 22.8, "highest_NQR_line_MHz": 6.19}, "Zr2": {"Vzz_1e21_V_per_m2": -4.21, "asymmetry": 0.86, "isotope": "91Zr", "quadrupole_coupling_size_MHz": 17.9, "highest_NQR_line_MHz": 4.85}, "Co": {"Vzz_1e21_V_per_m2": 7.64, "asymmetry": 0.51, "isotope": "59Co", "quadrupole_coupling_size_MHz": 77.6, "highest_NQR_line_MHz": 16.2}, "In1": {"Vzz_1e21_V_per_m2": -15.5, "asymmetry": 0.53, "isotope": "115In", "quadrupole_coupling_size_MHz": 290, "highest_NQR_line_MHz": 47.2}, "In2": {"Vzz_1e21_V_per_m2": -11.5, "asymmetry": 0.09, "isotope": "115In", "quadrupole_coupling_size_MHz": 214, "highest_NQR_line_MHz": 35.6}, "Ga": {"Vzz_1e21_V_per_m2": -6.62, "asymmetry": 0.08, "Vzz_axis": "at 17° to its shortest bond (to Co)", "isotope": "69Ga", "quadrupole_coupling_size_MHz": 27.4, "highest_NQR_line_MHz": 13.7}}}, "ground_state": {"method": "r²SCAN", "program": "dft", "energy_above_hull_meV_per_atom": 47, "magnetic_order": "antiferromagnetic"}, "notes_on_the_results": {"notes": ["By Löwdin's projections, Ga's p orbital along the axis of Vzz holds 0.89 electrons, and the two across it 0.74 each on average. These counts move charge from anions to cations, so they compare only between sites with like neighbours, and to about 0.03 electron. In our tests an imbalance of under 0.2 electron followed the gradient poorly.", "At Zr1, Zr2, Co, In1 and In2, a coarser mesh of k-points may change the gradient by up to a quarter, or by 0.04 × 10²¹ V/m² where it is small.", "Where the asymmetry is near 1, Vzz's sign and axis say little."]}, "run_times": {"this_property": ["r²SCAN single point with electric field gradients, 2 runs (22 atoms, spin-polarised): 1.7 min (240 k-points) and 2.5 min (462 k-points) on 16 vCPUs (AMD EPYC).", "r²SCAN single point (22 atoms, 240 k-points, spin-polarised): 1.9 min on 16 vCPUs (AMD EPYC).", "Together these used 97 vCPU-minutes."]}}